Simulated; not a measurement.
{"formula": "K2Pd3Se4", "space_group": "Fddd", "property": "orbital make-up of the electronic states", "method": {"name": "r²SCAN+rVV10, with Löwdin's projections of the states", "program": "our DFT code", "known_error": "In our tests on 61 crystals, our DFT code and VASP agreed within 0.05 eV on a centre and 1 point on a share nine times in ten, but another choice of orbitals often changes a share by 10 to 60% of itself, and typically moves a centre by 0.1 eV, or by 0.3 for an early metal's d and 0.7 for a metal's p."}, "notes": ["Our DFT code projects the states on free atoms' orbitals, made orthogonal by Löwdin's method, and our own script averages over energy, so counts and shares are approximate.", "A shell's centre is the mean energy of the middle 80% of its filled states, over all its element's atoms, and its marks are the means around their 10% and 90% points. Its count includes its share of the bonds, so a formally empty shell has one too.", "Energies are from the valence-band top, and states are counted down to −12 eV, or −17 for K 3p and Se 4p. A shell may have gaps between its marks, so its centre is a mean and needn't be a level. Weight in a distant band can pull a mark far out, and the centre too.", "The shares of the highest filled and the lowest empty state are means over any states that are degenerate with them. Those within 0.3 eV can differ, since a flatter band nearby can outweigh that state.", "The rest of the states lies in shells that aren't named, such as most elements' outer s, or in no orbital, as between the atoms. Most metals' empty p shells aren't projected on, so their neighbours' counts and shares take in part of that weight.", "These states are calculated without spin–orbit coupling, which would split Se 4p."], "caution": "The crystal's structure or ground state is in some doubt; see the notes after the results.", "structure": {"origin_choice": 2, "cell": {"a": 6.32, "b": 10.888, "c": 25.973}, "sites": [["K", "16g", 0.125, 0.125, 0.5513], ["Pd", "8a", 0.125, 0.125, 0.125], ["Pd", "16g", 0.125, 0.125, 0.3741], ["Se", "32h", 0.1189, 0.2922, 0.0609]], "relaxed_in": "r²SCAN+rVV10", "starting_structure": "a calculated one from the Materials Project"}, "values": {"filled_shells": {"K 3p": {"electrons_per_atom": 6.0, "centre_eV": -14.29, "lower_mark_eV": -14.4, "upper_mark_eV": -14.1}, "Pd 4d": {"electrons_per_atom": 9.0, "centre_eV": -2.69, "lower_mark_eV": -4.7, "upper_mark_eV": -0.9}, "Se 4p": {"electrons_per_atom": 4.6, "centre_eV": -2.97, "lower_mark_eV": -5.1, "upper_mark_eV": -0.6}}, "shares_within_0.3_eV_of_the_valence_band_top_percent": {"Se 4p": 61, "Pd 4d": 35, "the rest": 4}, "shares_within_0.3_eV_of_the_conduction_band_bottom_percent": {"Se 4p": 50, "Pd 4d": 35, "the rest": 16}, "shares_of_the_highest_filled_state_percent": {"Se 4p": 77, "Pd 4d": 22, "the rest": 1}, "shares_of_the_lowest_empty_state_percent": {"Se 4p": 45, "Pd 4d": 36, "the rest": 19}}, "ground_state": {"method": "r²SCAN+rVV10", "program": "our DFT code", "energy_above_hull_meV_per_atom": 0, "magnetic_order": "none"}, "notes_on_the_results": {"notes": ["The highest energy at which K 3p holds most of the states is −14.18 eV, and the next band begins 0.05 eV above that.", "The remaining notes are on the crystal's structure and ground state.", "An estimate puts this formula's other structure higher. It rests on a stored DFT result in our DFT code's r²SCAN, shifted by a fit to the scale of our DFT code's r²SCAN+rVV10. Only the shift depends on a structure that a learned potential relaxed.", "At its size, the gap in r²SCAN+rVV10 is typically 20 to 40% too narrow, by our tests, and can be under half the real one."]}, "run_times": {"this_property": ["Our DFT code, r²SCAN+rVV10 single point with density of states (18 atoms, 6×6×6 k-mesh, 11×11×11 k-mesh for the density of states): 1.8 min on 16 vCPUs (AMD EPYC)."]}}